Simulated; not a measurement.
{"series": "P on As's site in different crystals", "what_changes": "the host, in order of its band gap", "about": "These values are gathered from the members' own records, and the series may have further members that aren't given here. A pair of members is compared in the methods that have both. The methods disagree on it if two put it in opposite orders, each by more than any stated margin, and it's otherwise too close to tell if one is within that margin. Signs are counted likewise. A percentage is null where the mean size is within the margin. Agreement between methods doesn't show that they're right.", "quantities": [{"quantity": "formation energy from the elements at 0 K, with the Fermi level in mid-gap, in eV", "methods_and_checks": ["The guest comes from its element at 0 K, and any atom that it replaces returns to its own, so no compound limits their chemical potentials. The Fermi level is in the middle of HSE06's gap, and each method has its own lowest charge there. The elements have r²SCAN's structures and magnetic orders in each method, but for weak moments and moves worth under 0.05 eV, and any change that r²SCAN found in a larger supercell is added in each. Unless it's noted otherwise, the r²SCAN and rev-vdW-DF2 values are VASP's, shifted by our DFT code's difference from it on single points in r²SCAN. The HSE06 value comes from the same code and supercells as its levels, with no dispersion forces. The rev-vdW-DF2 value comes from single points in VASP on r²SCAN's structures and spins, at each charge within 0.5 eV of the lowest in r²SCAN. HSE06's and rev-vdW-DF2's formation energies haven't been checked against measurements."], "members": [{"member": "InAs (F-43m)", "r²SCAN+rVV10": 0.05, "HSE06": 0.04, "rev-vdW-DF2": -0.01}, {"member": "As2Te3 (C2/m)", "r²SCAN+rVV10": 0.39, "HSE06": 0.4, "rev-vdW-DF2": 0.37}, {"member": "In3AlAs4 (P-43m)", "r²SCAN+rVV10": -0.01, "HSE06": -0.03, "rev-vdW-DF2": -0.09}, {"member": "As2Se3 (C2/m)", "r²SCAN+rVV10": 0.33, "rev-vdW-DF2": 0.33}, {"member": "GaAs (F-43m)", "r²SCAN": -0.1, "HSE06": -0.1, "rev-vdW-DF2": -0.14}, {"member": "Al2SbAs (P-4m2)", "r²SCAN+rVV10": -0.08, "HSE06": -0.09, "rev-vdW-DF2": -0.17}, {"member": "Ga7AlAs8 (F-43m)", "r²SCAN": -0.13, "HSE06": -0.13, "rev-vdW-DF2": -0.18}, {"member": "Al4Sb3As (P-43m)", "r²SCAN+rVV10": -0.04, "HSE06": -0.04, "rev-vdW-DF2": -0.12}, {"member": "Ga3AlAs4 (P-43m)", "r²SCAN": -0.12, "HSE06": -0.13, "rev-vdW-DF2": -0.17}, {"member": "BAs (F-43m)", "r²SCAN": -0.67, "HSE06": -0.63, "rev-vdW-DF2": -0.73}, {"member": "Al8SbAs7 (F-43m)", "r²SCAN": -0.16, "HSE06": -0.16, "rev-vdW-DF2": -0.22}, {"member": "GaAlAs2 (P-4m2)", "r²SCAN": -0.15, "HSE06": -0.15, "rev-vdW-DF2": -0.2}, {"member": "As2Se3 (P2_1/c)", "r²SCAN+rVV10": 0.18, "HSE06": 0.15, "rev-vdW-DF2": 0.21}, {"member": "AlAs (F-43m)", "r²SCAN": -0.2, "HSE06": -0.2, "rev-vdW-DF2": -0.26}, {"member": "InAl3As4 (P-43m)", "r²SCAN": -0.13, "HSE06": -0.13, "rev-vdW-DF2": -0.19}], "agreement": {"margin": 0.1, "all methods": {"on_each_member's_sign": {"agree": 10, "disagree": 0, "too_close_to_tell": 5}, "on_each_pair's_order": {"agree": 53, "disagree": 0, "too_close_to_tell": 44}}, "HSE06 against rev-vdW-DF2": {"on_each_member's_sign": {"agree": 9, "disagree": 0, "too_close_to_tell": 5}, "on_each_pair's_order": {"agree": 48, "disagree": 0, "too_close_to_tell": 43}, "mean_difference": 0.05, "mean_absolute_difference_as_percent_of_the_mean_size": 26.8, "mean_absolute_difference_in_changes_between_members_as_percent_of_their_mean_size": 14.2}, "r²SCAN against rev-vdW-DF2": {"on_each_member's_sign": {"agree": 7, "disagree": 0, "too_close_to_tell": 1}, "on_each_pair's_order": {"agree": 7, "disagree": 0, "too_close_to_tell": 21}, "mean_difference": 0.0537, "mean_absolute_difference_as_percent_of_the_mean_size": 20.6, "mean_absolute_difference_in_changes_between_members_as_percent_of_their_mean_size": 4.9}, "r²SCAN+rVV10 against rev-vdW-DF2": {"on_each_member's_sign": {"agree": 3, "disagree": 0, "too_close_to_tell": 4}, "on_each_pair's_order": {"agree": 15, "disagree": 0, "too_close_to_tell": 6}, "mean_difference": 0.0429, "mean_absolute_difference_as_percent_of_the_mean_size": 27.7, "mean_absolute_difference_in_changes_between_members_as_percent_of_their_mean_size": 20.6}}}]}